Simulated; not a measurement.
{"material": "Au(111) on WSi-ended W₅Si₃(110) (W₅Si₃ structure)", "family": "metal films on silicides and a germanide", "design": {"metal": "Au(111)", "substrate": "W5Si3(110):WSi"}, "interface": "Au(111) on WSi-ended W₅Si₃(110) (W₅Si₃ structure)", "metal_structure": "fcc", "model": "A clean film on a clean face, at 0 K. It is strained to a common cell with at least six of its atoms to a layer, and never to a smaller one or a multiple of that, even where the two lattices match, so it usually meets the face at many different sites. The work of adhesion is the work to part them, or twice the metal's surface energy if that is less. The contact angle follows from it by the Young–Dupré equation.", "method": "r²SCAN+rVV10 with PAW at 450 eV, in the DFT code. The learned potential PET-MAD searched for the face's reconstruction and the film's placing, and DFT relaxed the lowest that it found, with the ceramic's lower half held and the film's outer layers rigid. There is no dipole correction. Each material's crystal and surface energy, and an insulator's band edges, were calculated once beforehand, and aren't among this design's timed runs.", "check_against_measurements": {"summary": "No measurement of wetting was found for these crystals, so the values are unchecked. On insulating oxides and halides, the same method's changes were 0.73 J/m² off, against 0.84 for predicting none.", "properties": {}}, "warnings": ["This face's ending names its highest atoms, or an ionic crystal's highest cation, which needn't make up its whole outer plane."], "work_of_adhesion_J_per_m2": 2.45, "work_to_part_J_per_m2": 3.24, "work_to_part_before_sides_relax_J_per_m2": 3.67, "work_to_part_by_PET_MAD_J_per_m2": 2.52, "given_back_as_sides_relax_J_per_m2": {"film": 0.32, "ceramic": 0.11}, "contact_angle_degrees": 0, "metal_surface_energy_J_per_m2": 1.22, "ceramic_surface_energy_mean_of_both_faces_J_per_m2": 2.75, "first_layer_above_highest_ceramic_atom_angstrom": 1.97, "first_layer_to_nearest_ceramic_atom": {"Au–W": {"least_angstrom": 2.7, "mean_angstrom": 2.8, "film_atoms": 14, "film_atoms_near_the_least": 14, "near_means_within_angstrom": 0.35}, "Au–Si": {"least_angstrom": 2.54, "mean_angstrom": 3.15, "film_atoms": 14, "film_atoms_near_the_least": 6, "near_means_within_angstrom": 0.35}}, "in_the_top_angstrom_of_a_cell_of_the_bare_face": "1 Si and 2 W", "area_angstrom2": 100.4, "film_principal_strains": [0.0562, -0.0672], "angle_as_laid_between_film_shortest_in_plane_bond_and_face_shortest_repeat_degrees": 28.8, "k_mesh": [5, 2, 1], "crystals": ["W₅Si₃ is indexed in I4/mcm, with a = 9.601 Å, c = 4.930 Å, as DFT relaxed it. It started from the Materials Project's entry mp-31219, which PET-MAD relaxed first."], "structure_relaxed_by_PET_MAD": {"cell_angstrom": [[1.683, -4.634, 0.0], [19.984, 4.634, 0.0], [0.0, 0.0, 33.022]], "elements": ["W", "W", "W", "W", "W", "W", "Si", "Si", "Si", "W", "W", "W", "W", "W", "W", "Si", "Si", "Si", "Si", "Si", "Si", "W", "W", "W", "W", "W", "W", "W", "W", "W", "W", "W", "W", "Si", "Si", "Si", "W", "W", "W", "W", "W", "W", "Si", "Si", "Si", "Si", "Si", "Si", "W", "W", "W", "W", "W", "W", "Si", "Si", "Si", "W", "W", "W", "W", "W", "W", "Si", "Si", "Si", "Si", "Si", "Si", "W", "W", "W", "W", "W", "W", "W", "W", "W", "W", "W", "W", "Si", "Si", "Si", "W", "W", "W", "W", "W", "W", "Si", "Si", "Si", "Si", "Si", "Si", "Au", "Au", "Au", "Au", "Au", "Au", "Au", "Au", "Au", "Au", "Au", "Au", "Au", "Au", "Au", "Au", "Au", "Au", "Au", "Au", "Au", "Au", "Au", "Au", "Au", "Au", "Au", "Au", "Au", "Au", "Au", "Au", "Au", "Au", "Au", "Au", "Au", "Au", "Au", "Au", "Au", "Au", "Au", "Au", "Au", "Au", "Au", "Au", "Au", "Au", "Au", "Au", "Au", "Au", "Au", "Au"], "positions_angstrom": [[16.449, 0.686, 18.009], [3.59, -3.913, 17.929], [9.153, 0.745, 17.974], [18.921, 1.606, 17.933], [6.063, -2.994, 17.987], [11.678, 1.528, 17.995], [16.833, 3.458, 18.148], [3.996, -1.137, 18.136], [11.25, -1.173, 18.102], [18.98, 4.302, 17.062], [6.158, -0.298, 17.052], [13.458, -0.383, 17.113], [14.669, 2.614, 17.064], [1.842, -1.979, 17.062], [9.037, -1.939, 17.097], [15.476, 0.338, 15.725], [2.691, -4.259, 15.657], [8.231, 0.378, 15.699], [19.817, 1.942, 15.657], [7.03, -2.66, 15.707], [12.593, 1.929, 15.715], [17.232, 2.311, 15.683], [4.444, -2.294, 15.677], [11.676, -2.316, 15.701], [18.062, -0.025, 15.683], [3.591, 0.005, 15.672], [10.832, -0.011, 15.692], [14.555, 2.637, 14.348], [1.786, -1.968, 14.319], [9.006, -1.961, 14.35], [19.035, 4.285, 14.321], [6.267, -0.322, 14.337], [13.504, -0.361, 14.359], [16.794, 3.46, 13.396], [4.032, -1.153, 13.392], [11.259, -1.168, 13.404], [18.918, 1.617, 13.292], [6.156, -2.998, 13.307], [11.7, 1.616, 13.317], [16.355, 0.679, 13.317], [3.591, -3.935, 13.292], [9.131, 0.697, 13.315], [1.262, -3.475, 12.281], [6.802, 1.167, 12.291], [14.026, 1.15, 12.296], [0.419, -1.159, 12.281], [7.644, -1.152, 12.292], [14.866, -1.166, 12.296], [15.512, 3.01, 11.274], [2.75, -1.624, 11.274], [9.972, -1.624, 11.274], [18.076, 3.941, 11.274], [5.314, -0.693, 11.274], [12.537, -0.693, 11.274], [17.635, 1.159, 11.167], [4.873, -3.476, 11.167], [10.413, 1.159, 11.167], [19.884, 1.975, 10.247], [7.122, -2.659, 10.247], [12.662, 1.975, 10.247], [15.387, 0.342, 10.247], [2.625, -4.292, 10.247], [8.164, 0.342, 10.247], [14.646, 2.696, 8.897], [1.884, -1.939, 8.897], [9.106, -1.939, 8.897], [18.942, 4.256, 8.897], [6.18, -0.378, 8.897], [13.403, -0.378, 8.897], [18.053, 0.008, 8.89], [3.608, 0.008, 8.89], [10.831, 0.008, 8.89], [17.218, 2.309, 8.89], [4.456, -2.325, 8.89], [9.996, 2.309, 8.89], [15.428, 0.357, 7.539], [2.666, -4.277, 7.539], [8.205, 0.357, 7.539], [19.843, 1.96, 7.539], [7.081, -2.674, 7.539], [12.621, 1.96, 7.539], [17.635, 1.159, 6.473], [4.873, -3.475, 6.473], [10.413, 1.159, 6.473], [18.075, 3.94, 6.581], [5.313, -0.694, 6.581], [12.535, -0.694, 6.581], [15.514, 3.012, 6.581], [2.752, -1.622, 6.581], [9.974, -1.622, 6.581], [0.421, -1.159, 5.501], [7.643, -1.159, 5.501], [14.866, -1.159, 5.501], [1.263, -3.476, 5.5], [6.803, 1.159, 5.5], [14.025, 1.159, 5.5], [3.017, 0.049, 20.374], [2.44, -2.887, 20.244], [0.419, -1.16, 19.396], [5.784, 1.049, 20.295], [5.114, -1.79, 20.42], [9.855, -2.078, 20.062], [7.523, -0.89, 19.382], [13.271, 3.211, 19.371], [12.582, -0.385, 20.139], [10.397, 1.125, 20.434], [15.648, 4.073, 20.459], [14.942, 1.239, 20.277], [20.003, 0.506, 20.248], [17.742, 2.221, 20.355], [3.496, -1.463, 22.759], [1.326, 0.196, 22.677], [0.892, -2.706, 22.657], [6.16, -0.169, 22.753], [5.702, -3.121, 22.794], [8.699, 1.2, 22.693], [8.303, -1.744, 22.465], [13.426, 0.924, 22.639], [11.354, 2.626, 22.625], [10.85, -0.457, 22.71], [16.068, 2.279, 22.758], [15.574, -0.73, 22.649], [18.735, 3.597, 22.656], [18.274, 0.658, 22.807], [4.0, -2.998, 25.154], [1.851, -1.342, 25.154], [-0.298, 0.313, 25.154], [6.614, -1.674, 25.154], [4.466, -0.018, 25.154], [9.229, -0.349, 25.154], [7.08, 1.306, 25.154], [13.992, -0.68, 25.154], [11.843, 0.975, 25.154], [9.695, 2.63, 25.154], [16.606, 0.644, 25.154], [14.458, 2.299, 25.154], [19.221, 1.968, 25.154], [17.072, 3.623, 25.154], [2.878, 0.092, 27.522], [2.412, -2.887, 27.522], [0.263, -1.232, 27.522], [5.492, 1.416, 27.522], [5.027, -1.563, 27.522], [9.79, -1.894, 27.522], [7.641, -0.239, 27.522], [12.87, 2.409, 27.522], [12.404, -0.57, 27.522], [10.256, 1.085, 27.522], [15.485, 3.733, 27.522], [15.019, 0.754, 27.522], [19.782, 0.423, 27.522], [17.633, 2.078, 27.522]]}, "structure_relaxed_by_DFT": {"cell_angstrom": [[1.683, -4.634, 0.0], [19.984, 4.634, 0.0], [0.0, 0.0, 33.022]], "elements": ["W", "W", "W", "W", "W", "W", "Si", "Si", "Si", "W", "W", "W", "W", "W", "W", "Si", "Si", "Si", "Si", "Si", "Si", "W", "W", "W", "W", "W", "W", "W", "W", "W", "W", "W", "W", "Si", "Si", "Si", "W", "W", "W", "W", "W", "W", "Si", "Si", "Si", "Si", "Si", "Si", "W", "W", "W", "W", "W", "W", "Si", "Si", "Si", "W", "W", "W", "W", "W", "W", "Si", "Si", "Si", "Si", "Si", "Si", "W", "W", "W", "W", "W", "W", "W", "W", "W", "W", "W", "W", "Si", "Si", "Si", "W", "W", "W", "W", "W", "W", "Si", "Si", "Si", "Si", "Si", "Si", "Au", "Au", "Au", "Au", "Au", "Au", "Au", "Au", "Au", "Au", "Au", "Au", "Au", "Au", "Au", "Au", "Au", "Au", "Au", "Au", "Au", "Au", "Au", "Au", "Au", "Au", "Au", "Au", "Au", "Au", "Au", "Au", "Au", "Au", "Au", "Au", "Au", "Au", "Au", "Au", "Au", "Au", "Au", "Au", "Au", "Au", "Au", "Au", "Au", "Au", "Au", "Au", "Au", "Au", "Au", "Au"], "positions_angstrom": [[16.459, 0.725, 17.973], [3.577, -3.924, 17.904], [9.17, 0.734, 17.965], [18.936, 1.622, 17.912], [6.05, -3.028, 17.953], [11.688, 1.536, 17.978], [16.848, 3.476, 18.086], [3.975, -1.145, 18.073], [11.261, -1.172, 18.035], [19.023, 4.314, 17.046], [6.177, -0.3, 17.051], [13.492, -0.372, 17.09], [14.651, 2.62, 17.055], [1.8, -1.99, 17.048], [9.02, -1.959, 17.077], [15.488, 0.344, 15.707], [2.697, -4.26, 15.634], [8.243, 0.354, 15.698], [19.81, 1.948, 15.636], [7.022, -2.663, 15.694], [12.588, 1.953, 15.704], [17.235, 2.314, 15.652], [4.436, -2.295, 15.647], [11.665, -2.325, 15.675], [18.073, -0.018, 15.655], [3.589, 0.006, 15.641], [10.854, -0.007, 15.67], [14.566, 2.64, 14.341], [1.797, -1.97, 14.308], [9.013, -1.963, 14.351], [19.026, 4.29, 14.309], [6.26, -0.324, 14.335], [13.503, -0.36, 14.354], [16.793, 3.467, 13.381], [4.032, -1.15, 13.376], [11.26, -1.166, 13.393], [18.919, 1.621, 13.283], [6.162, -2.994, 13.307], [11.707, 1.615, 13.315], [16.349, 0.677, 13.313], [3.588, -3.938, 13.282], [9.126, 0.697, 13.315], [1.262, -3.475, 12.272], [6.803, 1.165, 12.287], [14.026, 1.151, 12.289], [0.42, -1.158, 12.276], [7.645, -1.152, 12.29], [14.866, -1.166, 12.291], [15.512, 3.01, 11.274], [2.75, -1.624, 11.274], [9.972, -1.624, 11.274], [18.076, 3.941, 11.274], [5.314, -0.693, 11.274], [12.537, -0.693, 11.274], [17.635, 1.159, 11.167], [4.873, -3.476, 11.167], [10.413, 1.159, 11.167], [19.884, 1.975, 10.247], [7.122, -2.659, 10.247], [12.662, 1.975, 10.247], [15.387, 0.342, 10.247], [2.625, -4.292, 10.247], [8.164, 0.342, 10.247], [14.646, 2.696, 8.897], [1.884, -1.939, 8.897], [9.106, -1.939, 8.897], [18.942, 4.256, 8.897], [6.18, -0.378, 8.897], [13.403, -0.378, 8.897], [18.053, 0.008, 8.89], [3.608, 0.008, 8.89], [10.831, 0.008, 8.89], [17.218, 2.309, 8.89], [4.456, -2.325, 8.89], [9.996, 2.309, 8.89], [15.428, 0.357, 7.539], [2.666, -4.277, 7.539], [8.205, 0.357, 7.539], [19.843, 1.96, 7.539], [7.081, -2.674, 7.539], [12.621, 1.96, 7.539], [17.635, 1.159, 6.473], [4.873, -3.475, 6.473], [10.413, 1.159, 6.473], [18.075, 3.94, 6.581], [5.313, -0.694, 6.581], [12.535, -0.694, 6.581], [15.514, 3.012, 6.581], [2.752, -1.622, 6.581], [9.974, -1.622, 6.581], [0.421, -1.159, 5.501], [7.643, -1.159, 5.501], [14.866, -1.159, 5.501], [1.263, -3.476, 5.5], [6.803, 1.159, 5.5], [14.025, 1.159, 5.5], [3.046, 0.082, 20.303], [2.453, -2.866, 20.22], [0.42, -1.152, 19.415], [5.86, 1.043, 20.224], [5.127, -1.769, 20.321], [9.93, -2.016, 20.02], [7.554, -0.925, 19.364], [13.262, 3.236, 19.363], [12.559, -0.413, 20.097], [10.42, 1.137, 20.407], [15.668, 4.073, 20.35], [14.908, 1.241, 20.239], [20.01, 0.516, 20.228], [17.747, 2.22, 20.294], [3.507, -1.457, 22.663], [1.333, 0.188, 22.581], [0.903, -2.711, 22.599], [6.16, -0.172, 22.669], [5.723, -3.104, 22.682], [8.687, 1.178, 22.602], [8.305, -1.749, 22.373], [13.424, 0.909, 22.587], [11.368, 2.624, 22.559], [10.844, -0.48, 22.641], [16.07, 2.27, 22.658], [15.581, -0.737, 22.534], [18.74, 3.58, 22.579], [18.28, 0.64, 22.703], [3.989, -3.0, 25.005], [1.84, -1.344, 25.005], [-0.309, 0.311, 25.005], [6.603, -1.675, 25.005], [4.454, -0.02, 25.005], [9.218, -0.351, 25.005], [7.069, 1.304, 25.005], [13.981, -0.682, 25.005], [11.832, 0.973, 25.005], [9.683, 2.628, 25.005], [16.595, 0.642, 25.005], [14.447, 2.297, 25.005], [19.21, 1.966, 25.005], [17.061, 3.621, 25.005], [2.867, 0.09, 27.372], [2.401, -2.889, 27.372], [0.252, -1.234, 27.372], [5.481, 1.414, 27.372], [5.015, -1.565, 27.372], [9.779, -1.896, 27.372], [7.63, -0.241, 27.372], [12.859, 2.407, 27.372], [12.393, -0.572, 27.372], [10.244, 1.083, 27.372], [15.473, 3.731, 27.372], [15.008, 0.752, 27.372], [19.771, 0.421, 27.372], [17.622, 2.076, 27.372]]}, "work_of_adhesion_is_capped": "The calculated work to part is larger than the metal's own work of cohesion, so the work of adhesion is the latter. The work to part is the interface's, and a margin of under about 0.1 J/m² doesn't settle which would break first.", "run_times": ["search of a film's placings with PET-MAD (152 atoms): 192 s on 16 vCPUs (AMD EPYC).", "r²SCAN+rVV10 relaxation of a slab, 5 runs (56 to 152 atoms): 50 to 1,612 s each on 16 vCPUs (AMD EPYC, Intel Xeon)."]}